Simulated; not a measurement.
{"title": "Selective deposition: Mo(NtBu)₂(NMe₂)₂ [bis(tert-butylimido)bis(dimethylamido)molybdenum] on a layer of the inhibitor SiMe₂(NMe₂)₂ [bis(dimethylamino)dimethylsilane] on bare W(110)", "layer": {"each_molecule_binds_by": "SiMe₂(NMe₂)₂ → SiC₄H₁₂N* + C₂H₆N*", "molecules_in_the_full_cell": 2, "molecules_per_nm2": 1.3, "note": "The layer is taken as given here, whether or not it would form and last at a process's temperature."}, "notation": "A star marks what is bound to the surface, and an inhibitor's group is written as its formula in square brackets.", "series": [{"series": "Selective deposition: Mo(NtBu)₂(NMe₂)₂ [bis(tert-butylimido)bis(dimethylamido)molybdenum] on a layer of SiMe₂(NMe₂)₂ [bis(dimethylamino)dimethylsilane] on each surface", "what_changes": "the surface"}, {"series": "Selective deposition: each precursor on a layer of SiMe₂(NMe₂)₂ [bis(dimethylamino)dimethylsilane] on bare W(110)", "what_changes": "the precursor"}, {"series": "Selective deposition: Mo(NtBu)₂(NMe₂)₂ [bis(tert-butylimido)bis(dimethylamido)molybdenum] on a layer of each inhibitor on bare W(110)", "what_changes": "the inhibitor"}], "method": {"slab": "The slab was cut from the bulk crystal, with 4 atomic layers. The lowest 2 are held at the bulk's places. Its pattern was then repeated in a wider cell. Learned potentials proposed the layer's packing. For this record DFT relaxed all but the 42 held atoms of the slab's 138 (W₈₄Si₂C₁₂H₃₆N₄), in a periodic cell of 12.94 by 12.94 Å at 118° (1.48 nm²) that is 30 Å high. Those atoms and that height are the full layer's.", "dft": "Plane-wave PAW DFT, with a cutoff of 510 eV (around which the plane waves fade out), a 2×2 mesh of k-points shifted from Γ by 0.5 and 0.5 of a step, Gaussian smearing of 0.2 eV and a dipole correction. Each gas is one molecule in a box, at the same cutoff. Structures were converged on r²SCAN+rVV10's own forces, to 0.05 eV/Å, or at worst 0.1, unless a doubt says otherwise, by our optimiser, in which a learned potential only chooses the next point. Each energy is then a single point with a search for lower electronic states, magnetic ones included. The values in optB88-vdW and rev-vdW-DF2 are such single points on r²SCAN+rVV10's structures, and not those methods' own minima or saddles.", "search": "The structures were proposed by the potential PET-MAD (PET-MAD-S 1.6, learned from r²SCAN without spin), with D3(BJ) added. For binding, the whole precursor was dropped on the layer from up to 32 starts, and the lowest were briefly annealed with the layer. A reaction's own start counts as bound too, unless the potential's way in to it has a hump that would hinder it. A lower start behind such a hump is noted, or listed as a reaction if it binds by over 1.8 eV. Each search's energies count from the lowest, in DFT, of a few forms of the layer alone, among them any lower one that it had itself made. These reactions were searched, unless a note says otherwise: the sort that is fastest on the clean face and up to two others, at the roomiest places that the layer leaves, and the likeliest of a few sorts of attack on the inhibitor. For each, the precursor was lowered into the layer from up to 32 starts, held with its bonds half made, and annealed. The lowest structures were climbed to saddles, or scanned along those bonds. Where the top was low, the precursor was also drawn back out by stages, to look for a higher point on its way in. DFT then converged the best path's top and its products, but didn't follow the path between them. A saddle has a negative curvature in DFT along the reacting bonds, and may have soft unstable motions besides. Where none was reached, the top is a structure that springs held, without the springs' energy, which can lie above or below the true saddle. Where the way in has a top too, the values are for the one whose free energy at 500 K is estimated to be higher, and each rate takes whichever is higher by its own method and temperature. A second learned potential also annealed some of the best structures, and its structure is used where DFT found that clearly lower. A lower pose or path, or another reaction altogether, may exist.", "states": "All of these are r²SCAN+rVV10's, unless a key names another method. An atom's number is its place in the cell, and a bonded neighbour is any atom within about 1.3 times the sum of the covalent radii, which at a saddle can be a mere contact. Energies count from the surface before the step, with any arriving gas far away. Atoms' moments are Hirshfeld's. The dipole is the whole cell's, and is positive where its positive end is on top. The room above a site is the mean distance to the inhibitors' nearest heavy atom from points 1.5, 3 and 4.5 Å above it, each counted up to 6 Å. Positions are those of the precursor and the atoms that hold it, with the vacuum along +z.", "rates": "Rates are by transition-state theory, from each named method's energies on r²SCAN+rVV10's structures, with a value for each temperature. The spread is the range of the methods' logarithms. rev-vdW-DF2 and optB88-vdW are close kin, so their agreement shows little. Gases are ideal, with their translation, rigid rotation, symmetry number and spin. Estimated vibrations come from a rule of ours, which turns a gas's rigid motions into soft vibrations and is fitted to calculated ones, so their prefactors are only typical ones. On 919 calculated states, most of them outside that fit, it misses the free energy's thermal part by 12% on average (about 13-fold in a rate at 280 °C), and by far more with bulky ligands, so it's shifted to match a like calculated state where there is one. For a bulky precursor that is bonded or reacting on an insulator's layer, that shift instead comes from fits of ours to how tightly its structure is held, made on about 4,000 calculated states. With each face left out in turn, they miss those states' thermal part by 5% on average (about threefold in a rate at 250 °C). They're less sure in the most crowded states, and at a top that is no saddle. On a conductor's layer the same fits are used, and are less sure, since they were made on insulators. They're corrected there by half of their mean miss on the clean face, for that precursor or else for others. Every site is taken to cover 0.2 nm², to match the calculated one, to ignore its neighbours and to trap each molecule that strikes it while it's empty. Desorption follows from that by detailed balance. “At once” marks a constant over kT/h, about 10¹³ s⁻¹, where this theory fails and no spread is given. A reaction's rate is how fast an unreacted site is converted for good, if that were its only reaction. A product can fall back until its by-product leaves, or until a further step uses it up, which is assumed to take a second. Only the time that a site spends unreacted is counted, so a rate can exceed that step's. The rate includes the wait for a molecule, so it can't exceed the collisions, and methods that all reach that limit may still differ on the barrier. Tunnelling, other conformers and a weakly bound molecule's free gliding are left out, so the spread isn't the whole error. These are single steps on an ideal face, and not rates of growth."}, "known_errors": ["This method's transition states missed our check against measurements: r²SCAN+rVV10 put 18 of 19, mostly of small molecules on silicon and metals, lower against the gas than experiments do, and was off by 0.38 eV on average (76% of their mean size, or 3.7 decades in a rate at 250 °C), and rev-vdW-DF2 by 0.30 eV (59%). A second check judged r²SCAN+rVV10's mean errors by pass marks that we fixed beforehand. Its measurements are mostly of small molecules, and its desorptions mostly of weakly bound ones, near 200 K. The 55 free-energy barriers to desorption from metals were 22% off, mostly too high, which passes, but is no better than guessing one value for all (rev-vdW-DF2 was 30% off, mostly too low, and misses). Without Au and Ag r²SCAN+rVV10's error is 32%, which would miss. The 31 on bare oxides and graphite were 18% off, which passes (rev-vdW-DF2 was 29% off, and misses). The 20 prefactors of desorption were 1.5 decades off, mostly too high, which only just passes, but is no better than guessing one value for all. The 16 free-energy barriers to a first reaction on metals were 26% off, mostly too low, which misses (rev-vdW-DF2 was 26% off, mostly too low, and misses). The 14 free-energy barriers to a layer's decomposition on metals were 51% off, mostly too high, which misses, and is no better than guessing one value for all (rev-vdW-DF2 was 50% off, and misses). The worst was four times too high, in a perfect layer that left its fragments no free site, and 3 more layers gave no value. The 10 chances that a precursor reacts at a collision were 4.2 decades off, too high in 8, which misses, and is no better than guessing one value for all (rev-vdW-DF2 was 4.0 decades off, too high in 8, and misses). About half of those references are our estimates from the dose that saturates a face, whereas the calculation is for its best site. The 12 chances that H₂ or CH₄ reacts at a collision with a metal were 1.6 decades off, too high in 12, which passes (rev-vdW-DF2 was 1.0 decades off, too high in 10, and passes). The 43 full layers' densities were 27% off, which misses. On metals the outcome was right for 42 of 43 molecules that react on heating, and 18 of 27 that leave whole, which misses. Another 5 of its slowest cases hadn't ended. No rate was checked for a precursor of Mo, Ru or Hf, on a native oxide, or for any precursor on a layer.", "The layer is one packing in a small periodic cell, on an ideal slab, and a missing molecule repeats in every cell. A real layer has a range of gaps, and boundaries and dirt, and can spread aside to make room. A co-reactant can also change it, as by hydrolysing a silane's remaining ligands. So these numbers don't say whether a real film grows. No barrier in a layer has been checked against a measurement.", "Forty cases on layers were searched again, from another seed and with twice the effort. In r²SCAN+rVV10, 76 bound states moved by 0.06 eV on average (5% of the binding), and three were lower by 0.2 to 0.9 eV. 126 reactions' tops moved by 0.15 eV (13% of their mean distance from the gas's level): 12 were lower by 0.2 to 1.3 eV, and 14 higher by 0.2 to 1.0. So the fastest rate at 250 °C moved over a hundredfold on 17 of 75 faces. Both searches share their potentials and their rules for sites, and can miss the same path.", "Outside the rates, energies are electronic ones, extrapolated to no smearing, with no zero-point, thermal or entropy terms and no spin–orbit coupling. They hold for this slab and coverage, and the slab's size wasn't varied for this case.", "These are calculated steps on ideal slabs, and no forecast of whether or where a film grows, even where the methods agree. A rule that we built on such steps called 22 of 50 published cases of selective deposition rightly (44%), where always saying “no selectivity” gets 25."], "on_the_full_layer": {"the_layer_alone": {"room_above_the_roomiest_site_Å": 2.9, "work_function_eV": 3.09, "dipole_e_Å": 1.61}, "binding": {"value": {"quantity": "adsorption energy of the whole precursor, which is negative where it binds", "eV": {"r²SCAN+rVV10": -0.78, "optB88-vdW": -0.98, "rev-vdW-DF2": -0.65}, "agreement": "The slab's 3 methods with dispersion agree on the sign, and span 0.33 eV, or 42% of r²SCAN+rVV10's value."}, "held_by": "no bond or hydrogen bond, going by distances", "shortest_distances_Å": {"its H to an inhibitor's H": 2.11}, "height_of_its_Mo_above_the_undisturbed_layer's_highest_heavy_atom_Å": 3.9, "bader_charge_of_the_bound_molecule_e": 0.0}, "reactions": [{"sort": "scission of its Mo–NMe₂ bond", "equation": "Mo(NtBu)₂(NMe₂)₂ → Mo(NtBu)₂(NMe₂)* + NMe₂*", "outcome": "DFT converged a saddle, which in the learned potential leads from the whole precursor to the products.", "doubts": ["Some of these results are doubtful; see the notes after them."], "values": [{"quantity": "energy of the saddle, from the layer and the gas apart", "eV": {"r²SCAN+rVV10": 2.42, "optB88-vdW": 2.57, "rev-vdW-DF2": 2.82}, "agreement": "The slab's 3 methods with dispersion agree on the sign, and span 0.40 eV, or 17% of r²SCAN+rVV10's value."}, {"quantity": "barrier, from the bound precursor to the saddle", "eV": {"r²SCAN+rVV10": 3.2, "optB88-vdW": 3.55, "rev-vdW-DF2": 3.47}, "agreement": "The slab's 3 methods with dispersion span 0.35 eV, or 11% of r²SCAN+rVV10's value."}, {"quantity": "that top less the same reaction's on the clean face, each from its own reactants apart, in its own cell and at its own best site, which needn't be the same one", "eV": {"r²SCAN+rVV10": 7.86, "optB88-vdW": 7.36, "rev-vdW-DF2": 7.57}, "agreement": "The slab's 3 methods with dispersion agree on the sign, and span 0.50 eV, or 6% of r²SCAN+rVV10's value."}, {"quantity": "reaction energy with all the products on the surface, from the layer and the gas apart", "eV": {"r²SCAN+rVV10": 0.14, "optB88-vdW": 0.08, "rev-vdW-DF2": 0.48}, "agreement": "The slab's 3 methods with dispersion agree on the sign, and span 0.40 eV, or 286% of r²SCAN+rVV10's value."}], "states": [{"state": "the reaction's top", "energy_eV": 2.42, "lengths_Å": {"Mo139–N178": 2.94, "N178–W64": 2.47}, "height_of_its_Mo_above_the_undisturbed_layer's_highest_heavy_atom_Å": 1.5, "bonded_neighbours_Å": {"W64": "N178 2.47, 10 W at 2.72 to 3.24", "Mo139": "N158 1.76, N144 1.76, N169 1.99", "N178": "C179 1.42, C177 1.45, W64 2.47"}, "bader_charges_e": {"W64": 0.2, "Mo139": 1.94, "N178": -1.14}, "moments_muB": {"cell": 0.87, "W64": 0.01, "Mo139": 0.69, "N178": 0.0}, "work_function_eV": 2.89, "dipole_e_Å": 1.78}, {"state": "the products on the surface", "energy_eV": 0.14, "lengths_Å": {"Mo139–N178": 4.32, "N178–W64": 2.28}, "height_of_its_Mo_above_the_undisturbed_layer's_highest_heavy_atom_Å": 2.4, "bonded_neighbours_Å": {"W64": "N178 2.28, 10 W at 2.69 to 3.22", "Mo139": "N158 1.76, N144 1.77, N169 1.96", "N178": "C179 1.47, C177 1.47, W65 2.20, W64 2.28"}, "bader_charges_e": {"W64": 0.22, "Mo139": 1.88, "N178": -1.19}, "moments_muB": {"cell": 0.96, "W64": 0.0, "Mo139": 0.87, "N178": 0.01}, "work_function_eV": 3.0, "dipole_e_Å": 1.68}], "positions_Å": {"the reaction's top": "W64 2.32 3.91 12.77; W65 2.11 6.62 12.63; Mo139 2.07 4.57 17.77; C140 3.23 1.09 19.26; C141 3.78 2.51 19.44; C142 5.29 2.51 19.16; C143 3.52 3.00 20.87; N144 3.15 3.42 18.52; H145 3.40 0.73 18.25; H146 2.15 1.08 19.45; H147 3.71 0.40 19.96; H148 5.69 3.52 19.27; H149 5.82 1.85 19.85; H150 5.50 2.18 18.14; H151 2.45 3.01 21.07; H152 3.91 4.01 21.00; H153 4.01 2.34 21.60; C154 -1.85 4.87 18.82; C155 -0.85 3.73 18.56; C156 -0.51 3.03 19.87; C157 -1.43 2.73 17.56; N158 0.34 4.30 17.98; H159 -1.43 5.58 19.53; H160 -2.08 5.41 17.90; H161 -2.78 4.47 19.23; H162 0.21 2.23 19.70; H163 -0.08 3.74 20.58; H164 -1.41 2.59 20.32; H165 -1.55 3.19 16.57; H166 -2.40 2.36 17.90; H167 -0.76 1.88 17.45; C168 1.46 7.26 19.01; N169 2.47 6.42 18.39; C170 3.79 6.75 18.89; H171 1.72 8.32 18.90; H172 0.49 7.10 18.54; H173 1.36 7.05 20.08; H174 4.05 7.79 18.64; H175 4.55 6.10 18.46; H176 3.84 6.65 19.99; C177 4.02 5.26 15.45; N178 2.68 5.06 14.93; C179 2.08 6.35 14.99; H180 4.43 4.39 15.93; H181 4.05 6.09 16.17; H182 4.76 5.63 14.66; H183 1.05 6.36 14.66; H184 2.69 7.19 14.40; H185 2.14 6.83 15.97"}, "notes_on_the_results": {"doubts": ["Its product has a MoC₁₀H₂₄N₃ with no bond to the face or the layer. Whether that would stay wasn't calculated.", "The search moved inhibitors by up to 2.6 Å across the face, and the energies include that. No barrier to those moves was calculated, so the layer may block more than this shows."]}}, {"sort": "scission of its Mo–NtBu bond", "equation": "Mo(NtBu)₂(NMe₂)₂ → Mo(NtBu)(NMe₂)₂* + NtBu*"}, {"sort": "an attack at the N that anchors the inhibitor, with a ligand going to the face's W", "equation": "[C₄H₁₂NSi]* + Mo(NtBu)₂(NMe₂)₂ → NMe₂* + [C₄H₁₂NSi]Mo(NtBu)₂(NMe₂)*", "outcome": "DFT converged a saddle, which in the learned potential leads from the whole precursor to the products.", "doubts": ["Its way in between the inhibitors wasn't followed all the way from the gas, and may have a higher point."], "values": [{"quantity": "energy of the saddle, from the layer and the gas apart", "eV": {"r²SCAN+rVV10": 2.7, "optB88-vdW": 2.55, "rev-vdW-DF2": 2.88}, "agreement": "The slab's 3 methods with dispersion agree on the sign, and span 0.33 eV, or 12% of r²SCAN+rVV10's value."}, {"quantity": "barrier, from the bound precursor to the saddle", "eV": {"r²SCAN+rVV10": 3.48, "optB88-vdW": 3.53, "rev-vdW-DF2": 3.53}, "agreement": "The slab's 3 methods with dispersion span 0.05 eV, or 1% of r²SCAN+rVV10's value."}, {"quantity": "reaction energy with all the products on the surface, from the layer and the gas apart", "eV": {"r²SCAN+rVV10": 0.28, "optB88-vdW": 0.2, "rev-vdW-DF2": 0.53}, "agreement": "The slab's 3 methods with dispersion agree on the sign, and span 0.33 eV, or 118% of r²SCAN+rVV10's value."}], "states": [{"state": "the reaction's top", "energy_eV": 2.7, "lengths_Å": {"Mo139–N95": 2.38, "Mo139–N169": 2.71, "N169–W79": 2.61}, "height_of_its_Mo_above_the_undisturbed_layer's_highest_heavy_atom_Å": 1.3, "bonded_neighbours_Å": {"W79": "N169 2.61, 10 W at 2.74 to 3.21", "N95": "C96 1.47, C94 1.47, Si85 1.88, Mo139 2.38", "Mo139": "N158 1.74, N144 1.75, N178 1.97, N95 2.38", "N169": "C170 1.45, C168 1.45, W79 2.61"}, "bader_charges_e": {"W79": 0.18, "N95": -1.39, "Mo139": 2.21, "N169": -1.16}, "work_function_eV": 2.71, "dipole_e_Å": 1.93}, {"state": "the products on the surface", "energy_eV": 0.28, "lengths_Å": {"Mo139–N95": 2.13, "Mo139–N169": 5.8, "N169–W79": 2.01}, "height_of_its_Mo_above_the_undisturbed_layer's_highest_heavy_atom_Å": 2.1, "bonded_neighbours_Å": {"W79": "N169 2.01, 10 W at 2.73 to 3.25", "N95": "C96 1.48, C94 1.49, Si85 2.01, Mo139 2.13", "Mo139": "N158 1.74, N144 1.75, N178 1.95, N95 2.13", "N169": "C168 1.44, C170 1.45, W79 2.01"}, "bader_charges_e": {"W79": 0.42, "N95": -1.33, "Mo139": 2.23, "N169": -1.18}, "work_function_eV": 2.2, "dipole_e_Å": 2.35}]}], "not_searched": ["The clean face's reaction Mo(NtBu)₂(NMe₂)₂ → C₁₂H₂₉MoN₄* + H*, by C–H scission wasn't searched here."], "rates": {"celsius": [150, 250, 350], "gas_pressure_Pa": 10, "log10_collisions_with_a_site_per_second": [4.2, 4.1, 4.1], "the_whole_molecule": {"vibrations": "estimated", "entropy_of_adsorption_J_per_mol_K_at_250_C_and_1_bar": -226, "desorption": {"log10_rate_constant_per_second": {"r²SCAN+rVV10": [11.8, "at once", "at once"], "rev-vdW-DF2": ["at once", "at once", "at once"], "optB88-vdW": [9.3, 11.3, 12.7]}}, "log10_share_of_sites_taken_if_it_did_not_react": {"r²SCAN+rVV10": [-7.6, -9.2, -10.3], "rev-vdW-DF2": [-9.1, -10.4, -11.3], "optB88-vdW": [-5.2, -7.2, -8.6], "spread": [3.9, 3.2, 2.7]}}, "reactions": [{"equation": "Mo(NtBu)₂(NMe₂)₂ → Mo(NtBu)₂(NMe₂)* + NMe₂*", "vibrations": "estimated", "over_its_transition_state_from_the_bound_molecule": {"log10_prefactor_per_second_at_250_C": 11.1, "arrhenius_activation_energy_eV_at_250_C": {"r²SCAN+rVV10": 3.07, "rev-vdW-DF2": 3.33, "optB88-vdW": 3.42}, "log10_rate_constant_per_second": {"r²SCAN+rVV10": [-25.4, -18.4, -13.7], "rev-vdW-DF2": [-28.6, -21.0, -15.8], "optB88-vdW": [-29.6, -21.8, -16.5], "spread": [4.2, 3.4, 2.8]}}, "log10_reverse_rate_constant_per_second": {"r²SCAN+rVV10": [-16.4, -11.1, -7.4], "rev-vdW-DF2": [-17.1, -11.7, -7.9], "optB88-vdW": [-18.9, -13.1, -9.1], "spread": [2.5, 2.0, 1.7]}, "log10_chance_that_a_colliding_molecule_reacts_before_it_leaves": {"r²SCAN+rVV10": [-37.2, -31.7, -28.0], "rev-vdW-DF2": [-41.9, -35.5, -31.2], "optB88-vdW": [-38.9, -33.2, -29.2], "spread": [4.7, 3.8, 3.2]}, "log10_rate_per_site_per_second_if_it_were_the_only_reaction": {"r²SCAN+rVV10": [-33.0, -27.6, -23.9], "rev-vdW-DF2": [-37.7, -31.4, -27.1], "optB88-vdW": [-34.8, -29.0, -25.1], "spread": [4.7, 3.8, 3.2]}}, {"equation": "Mo(NtBu)₂(NMe₂)₂ → Mo(NtBu)(NMe₂)₂* + NtBu*"}, {"equation": "[C₄H₁₂NSi]* + Mo(NtBu)₂(NMe₂)₂ → NMe₂* + [C₄H₁₂NSi]Mo(NtBu)₂(NMe₂)*, where the inhibitor's group is in square brackets", "vibrations": "estimated", "over_its_transition_state_from_the_bound_molecule": {"log10_prefactor_per_second_at_250_C": 10.0, "log10_rate_constant_per_second": {"r²SCAN+rVV10": [-29.9, -22.3, -17.1], "rev-vdW-DF2": [-30.6, -22.8, -17.5], "optB88-vdW": [-30.5, -22.8, -17.5], "spread": [0.7, 0.5, 0.4]}}, "log10_rate_per_site_per_second_if_it_were_the_only_reaction": {"r²SCAN+rVV10": [-37.5, -31.5, -27.4], "rev-vdW-DF2": [-39.7, -33.3, -28.8], "optB88-vdW": [-35.7, -30.0, -26.1], "spread": [4.0, 3.3, 2.7]}}]}}, "on_the_layer_with_one_molecule_missing": {"the_layer_alone": {"room_above_the_roomiest_site_Å": 4.9, "work_function_eV": 3.68, "dipole_e_Å": 1.12}, "binding": {"value": {"quantity": "adsorption energy of the whole precursor, which is negative where it binds", "eV": {"r²SCAN+rVV10": -1.12, "optB88-vdW": -1.25, "rev-vdW-DF2": -0.92}, "agreement": "The slab's 3 methods with dispersion agree on the sign, and span 0.33 eV, or 29% of r²SCAN+rVV10's value."}, "held_by": "no bond or hydrogen bond, going by distances", "shortest_distances_Å": {"its H to the face's W": 2.46}, "height_of_its_Mo_above_the_undisturbed_layer's_highest_heavy_atom_Å": 2.1, "bader_charge_of_the_bound_molecule_e": -0.06}, "reactions": [{"sort": "scission of its Mo–NMe₂ bond", "equation": "Mo(NtBu)₂(NMe₂)₂ → Mo(NtBu)₂(NMe₂)* + NMe₂*", "outcome": "DFT converged a saddle. That top lies below the bound precursor, so no barrier from there was found.", "doubts": ["Some of these results are doubtful; see the notes after them."], "values": [{"quantity": "energy of the saddle, from the layer and the gas apart", "eV": {"r²SCAN+rVV10": -3.47, "optB88-vdW": -2.99, "rev-vdW-DF2": -2.77}, "agreement": "The slab's 3 methods with dispersion agree on the sign, and span 0.70 eV, or 20% of r²SCAN+rVV10's value."}, {"quantity": "that top less the same reaction's on the clean face, each from its own reactants apart, in its own cell and at its own best site, which needn't be the same one", "eV": {"r²SCAN+rVV10": 1.97, "optB88-vdW": 1.81, "rev-vdW-DF2": 1.98}, "agreement": "The slab's 3 methods with dispersion agree on the sign, and span 0.17 eV, or 9% of r²SCAN+rVV10's value."}, {"quantity": "reaction energy with all the products on the surface, from the layer and the gas apart", "eV": {"r²SCAN+rVV10": -4.11, "optB88-vdW": -3.57, "rev-vdW-DF2": -3.37}, "agreement": "The slab's 3 methods with dispersion agree on the sign, and span 0.74 eV, or 18% of r²SCAN+rVV10's value."}], "states": [{"state": "the reaction's top", "energy_eV": -3.47, "lengths_Å": {"Mo112–N142": 3.26, "Mo112–W67": 2.75, "N142–W83": 2.09}, "height_of_its_Mo_above_the_undisturbed_layer's_highest_heavy_atom_Å": -1.3, "bonded_neighbours_Å": {"W67": "10 W at 2.68 to 3.23, Mo112 2.75", "W83": "N142 2.09, 10 W at 2.68 to 3.23, Mo112 3.29", "Mo112": "N117 1.92, N131 1.93, N151 2.00, W67 2.75, W84 2.78, W68 2.83, W83 3.29", "N142": "C143 1.44, C141 1.45, W83 2.09"}, "bader_charges_e": {"W67": -0.02, "W83": 0.4, "Mo112": 1.35, "N142": -1.19}, "work_function_eV": 3.01, "dipole_e_Å": 1.67}, {"state": "the products on the surface", "energy_eV": -4.11, "lengths_Å": {"Mo112–N142": 3.87, "Mo112–W67": 2.78, "N142–W83": 2.27}, "height_of_its_Mo_above_the_undisturbed_layer's_highest_heavy_atom_Å": -1.2, "bonded_neighbours_Å": {"W67": "10 W at 2.68 to 3.21, Mo112 2.78", "W83": "N142 2.27, 10 W at 2.69 to 3.22, Mo112 3.37", "Mo112": "N117 1.92, N131 1.92, N151 2.01, W67 2.78, W84 2.78, W68 2.84, W83 3.37", "N142": "C141 1.47, C143 1.47, W78 2.15, W83 2.27"}, "bader_charges_e": {"W67": -0.01, "W83": 0.29, "Mo112": 1.32, "N142": -1.2}, "work_function_eV": 2.97, "dipole_e_Å": 1.71}], "positions_Å": {"the reaction's top": "W67 -0.80 10.93 12.68; W68 -0.90 13.64 13.02; W81 -6.21 14.21 12.58; W83 -3.23 9.82 12.72; W84 -3.58 12.57 12.78; Mo112 -1.99 11.88 14.96; C113 -4.45 12.73 17.14; C114 -4.52 13.40 15.76; C115 -5.98 13.50 15.41; C116 -3.95 14.82 15.79; N117 -3.78 12.58 14.78; H118 -4.99 11.77 17.12; H119 -3.42 12.53 17.44; H120 -4.91 13.36 17.90; H121 -6.18 14.35 14.71; H122 -6.57 13.76 16.29; H123 -6.38 12.57 15.01; H124 -4.32 15.39 14.93; H125 -4.29 15.37 16.68; H126 -2.87 14.81 15.76; C127 -0.51 15.74 16.06; C128 -0.48 14.23 16.26; C129 -1.22 13.91 17.56; C130 0.94 13.73 16.45; N131 -1.01 13.54 15.05; H132 -1.52 16.12 15.94; H133 0.06 16.03 15.17; H134 -0.07 16.24 16.94; H135 -0.65 14.34 18.39; H136 -1.28 12.83 17.72; H137 -2.22 14.33 17.60; H138 1.48 13.81 15.50; H139 1.45 14.30 17.22; H140 0.94 12.69 16.75; C141 -2.41 8.05 15.20; N142 -3.38 8.95 14.61; C143 -4.65 8.93 15.29; H144 -1.39 8.45 15.07; H145 -2.42 7.01 14.78; H146 -2.60 7.90 16.27; H147 -5.43 8.30 14.75; H148 -4.60 8.44 16.27; H149 -5.05 9.94 15.41; C150 -2.30 10.20 17.57; N151 -1.46 10.73 16.51; C152 -0.08 10.37 16.72; H153 -3.35 10.21 17.28; H154 -2.01 9.17 17.81; H155 -2.19 10.79 18.49; H156 0.51 10.80 15.92; H157 0.30 10.73 17.68; H158 0.06 9.28 16.70"}, "notes_on_the_results": {"doubts": ["Its saddle wasn't followed down to the reactants and the products.", "The search moved inhibitors by up to 2.9 Å across the face, and the energies include that. No barrier to those moves was calculated, so the layer may block more than this shows."]}}], "not_searched": ["No further reaction was searched, since in the learned potential the precursor reacts freely with the face itself."], "rates": {"celsius": [150, 250, 350], "gas_pressure_Pa": 10, "log10_collisions_with_a_site_per_second": [4.2, 4.1, 4.1], "the_whole_molecule": {"vibrations": "estimated", "entropy_of_adsorption_J_per_mol_K_at_250_C_and_1_bar": -226, "desorption": {"log10_prefactor_per_second_at_250_C": 19.7, "arrhenius_activation_energy_eV_at_250_C": {"r²SCAN+rVV10": 1.01, "rev-vdW-DF2": 0.81, "optB88-vdW": 1.13}, "log10_rate_constant_per_second": {"r²SCAN+rVV10": [7.6, 10.0, 11.5], "rev-vdW-DF2": [10.0, 11.9, "at once"], "optB88-vdW": [6.2, 8.8, 10.5], "spread": [3.8, 3.1, null]}}, "log10_share_of_sites_taken_if_it_did_not_react": {"r²SCAN+rVV10": [-3.5, -5.9, -7.5], "rev-vdW-DF2": [-5.9, -7.8, -9.1], "optB88-vdW": [-2.0, -4.7, -6.5], "spread": [3.9, 3.1, 2.6]}}, "reactions": [{"equation": "Mo(NtBu)₂(NMe₂)₂ → Mo(NtBu)₂(NMe₂)* + NMe₂*", "vibrations": "estimated", "over_its_transition_state_from_the_bound_molecule": {"log10_rate_constant_per_second": {"r²SCAN+rVV10": ["at once", "at once", "at once"], "rev-vdW-DF2": ["at once", "at once", "at once"], "optB88-vdW": ["at once", "at once", "at once"]}}, "log10_reverse_rate_constant_per_second": {"r²SCAN+rVV10": [5.1, 6.6, 7.7], "rev-vdW-DF2": [5.5, 7.0, 8.0], "optB88-vdW": [5.8, 7.2, 8.2], "spread": [0.7, 0.6, 0.5]}, "log10_chance_that_a_colliding_molecule_reacts_before_it_leaves": {"r²SCAN+rVV10": [0.0, 0.0, 0.0], "rev-vdW-DF2": [0.0, 0.0, 0.0], "optB88-vdW": [0.0, 0.0, 0.0], "spread": [0.0, 0.0, 0.0]}, "log10_rate_per_site_per_second": {"r²SCAN+rVV10": [4.2, 4.1, 4.1], "rev-vdW-DF2": [4.2, 4.1, 4.1], "optB88-vdW": [4.2, 4.1, 4.1], "spread": [0.0, 0.0, 0.0]}}]}}, "run_times": ["annealing of the layer with the learned potential PET-MAD and D3(BJ), 2 runs (111 to 138 atoms): 245 to 352 s each on 16 vCPUs (AMD EPYC).", "search for the precursor's poses on the layer with the learned potential PET-MAD and D3(BJ), 2 runs (158 to 185 atoms): 871 to 1,008 s each on 16 vCPUs (AMD EPYC, Intel Xeon).", "search for the precursor's reaction in the layer with the learned potential PET-MAD and D3(BJ), 4 runs (158 to 185 atoms): 2,886 to 3,494 s each on 16 vCPUs (AMD EPYC, Intel Xeon).", "r²SCAN+rVV10 relaxation of a molecule in the DFT code, with the learned potential PET-MAD choosing the steps (47 atoms): 48 s on 16 vCPUs (AMD EPYC).", "r²SCAN+rVV10 single point of a molecule in the DFT code, with a search for lower electronic states (47 atoms): 57 s on 16 vCPUs (AMD EPYC).", "r²SCAN+rVV10 relaxation, with the learned potential PET-MAD choosing the steps, 10 runs (111 to 185 atoms): 76 to 1,964 s each on 16 vCPUs (AMD EPYC, Intel Xeon).", "anneals by molecular dynamics, and relaxations with a learned potential, and not DFT, 5 runs (158 to 185 atoms): 67 to 219 s each on one shared H100.", "r²SCAN+rVV10 single point, with a search for lower electronic states, 11 runs (111 to 185 atoms): 803 to 3,504 s each on 16 vCPUs (AMD EPYC, Intel Xeon).", "r²SCAN+rVV10 search for a saddle in the DFT code, with the learned potential PET-MAD choosing the steps, 4 runs (158 to 185 atoms): 546 to 1,462 s each on 16 vCPUs (AMD EPYC).", "r²SCAN+rVV10 search for a saddle in the DFT code, with the learned potential PET-MAD choosing the steps (185 atoms): 1,150 s on 32 vCPUs (Intel Xeon).", "r²SCAN+rVV10 single point, with a search for lower electronic states, 2 runs (185 atoms): 456 to 992 s each on 32 vCPUs (AMD EPYC, Intel Xeon).", "r²SCAN+rVV10 relaxation, with the learned potential PET-MAD choosing the steps (185 atoms): 1,514 s on 32 vCPUs (Intel Xeon).", "r²SCAN+rVV10 held relaxation, with the learned potential PET-MAD choosing the steps (185 atoms): 837 s on 16 vCPUs (Intel Xeon).", "rev-vdW-DF2 single point, with a search for lower electronic states, 8 runs (111 to 185 atoms): 561 to 1,856 s each on 16 vCPUs (AMD EPYC, Intel Xeon).", "optB88-vdW single point, with a search for lower electronic states, 8 runs (111 to 185 atoms): 442 to 2,688 s each on 16 vCPUs (AMD EPYC, Intel Xeon).", "rev-vdW-DF2 single point of a molecule in the DFT code, with a search for lower electronic states (47 atoms): 36 s on 16 vCPUs (AMD EPYC).", "optB88-vdW single point of a molecule in the DFT code, with a search for lower electronic states (47 atoms): 43 s on 16 vCPUs (AMD EPYC).", "rev-vdW-DF2 single point, with a search for lower electronic states, 3 runs (185 atoms): 337 to 933 s each on 32 vCPUs (AMD EPYC, Intel Xeon).", "optB88-vdW single point, with a search for lower electronic states, 3 runs (185 atoms): 301 to 554 s each on 32 vCPUs (AMD EPYC, Intel Xeon)."]}